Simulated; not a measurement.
{"material": "P6₂22 TaGe₂(0001) on P6₃/mmc Cr₂AlC(0001)", "family": "joints between two conductors", "design": {"substrate": "Cr2AlC", "film": "TaGe2", "fit": 1}, "method": "One abrupt interface between two stoichiometric slabs in vacuum, at 0 K, with the film strained to the substrate. Indices are on the axes of each space group's standard setting. Each crystal was relaxed beforehand in r²SCAN+rVV10 in VASP. The learned potential PET-MAD ranked its faces and endings, and with D3 chose the arrangement, and but for magnetic metals and some other magnets set the film's thinning and inner displacements and each slab's far face, which DFT holds as they are. r²SCAN+rVV10 in our DFT code (PAW, 480 eV, dipole correction) relaxed up to 6 Å on each side of the interface, and the same atoms of each slab alone, for up to three pairs of endings. The values are those of the pair with the highest work of separation less the cost of its two cuts, which is the potential's less what the bare slabs gain in DFT.", "check_against_measurements": {"summary": "The works were compared with published values for 30 pairs. The 6 pairs of solid elements, whose values rest on estimated surface energies, were 0.27 J/m² off (root mean square), but the 24 of a metal on a carbide, nitride or boride, mostly measured as liquid drops and then raised by 28% (the median by which the solid metals' calculated surface energies exceed their liquids' measured surface tensions), were 1.3 J/m² too high on average, and their differences hardly beat predicting none (1.15 against 1.26 J/m²). The work functions of 41 faces, nearly all of elements, were 0.31 eV off, and 0.11 eV too low on average. Works between other compounds, and the distance, are unchecked. About a fifth of the library was added after this comparison: most of its magnets, ordered alloys and semimetals, every crystal of over 24 atoms, and those with Pr, Nd or a noble gas.", "properties": {"work of separation": {"bar": "missed, with an error in a change of 1.18 J/m², against a bar of 0.45 and 1.44 for predicting no change", "least_change_taken_as_resolved": "1.45 J/m²"}, "contact potential": {"bar": "missed, with an error in a change of 0.41 eV, against a bar of 0.30 and 0.82 for predicting no change", "least_change_taken_as_resolved": "0.45 eV"}}}, "warnings": ["Cr₂AlC is taken to have no magnetic order, and so has no spin here, whether or not r²SCAN would give it a moment.", "Nothing tests how far the two crystals would react in time, or whether this interface could be grown. Other faces, endings or oxygen contents can give very different values."], "substrate": {"formula": "Cr2AlC", "space_group": "P6_3/mmc", "lattice_lengths_A": [2.824, 2.824, 12.603], "face": "(0001)", "cells_in_the_ending": 1, "outer_planes_before_relaxing": "Cr, C at 1.1 Å, Cr at 2.1 Å", "on_the_relaxed_bare_face": "each element's outermost atom lies at a depth of 0.0 Å for Cr, 1.0 Å for C and 4.2 Å for Al", "bare_work_function_eV": 4.72}, "film": {"formula": "TaGe2", "space_group": "P6_222", "lattice_lengths_A": [4.948, 4.948, 6.731], "face": "(0001)", "cells_in_the_ending": 1, "outer_planes_before_relaxing": "TaGe₂, TaGe₂ at 2.2 Å", "on_the_relaxed_bare_face": "each element's outermost atom lies at a depth of 0.0 Å for Ge and 0.4 Å for Ta", "note": "The lattice lengths are the unstrained crystal's, and the bare levels the strained film's.", "bare_work_function_eV": 4.5}, "fit": "1 cell of TaGe₂(0001) on 3 of Cr₂AlC(0001), with [2-1-10] along [1-100], in 20.7 Å² and 42 atoms; the film is strained by −1.1% and −1.1% in the plane and +0.7% along its normal", "values": {"work_of_separation_J_per_m2": 5.21, "shortest_distance_across_A": 2.51, "contact_potential_eV": -0.22}, "standard_errors": {}, "definitions": {"work_of_separation_J_per_m2": "The energy to part the interface into two relaxed slabs, with the film still strained.", "shortest_distance_across_A": "The shortest distance between an atom of the substrate and one of the film.", "contact_potential_eV": "The film's work function less the substrate's, on the bare faces that join."}, "search": ["the learned potential PET-MAD, with D3's dispersion, relaxed 32 placings of 2 pairs of endings, and has a work of separation of 5.22 J/m² for this one", "Cr₂AlC ends, before relaxing and in one cell of its face, in Cr, C at 1.1 Å, Cr at 2.1 Å", "TaGe₂ ends, before relaxing and in one cell of its face, in TaGe₂, TaGe₂ at 2.2 Å", "TaGe₂ is chiral, and the search may have laid it in either hand"], "other_endings": [], "bonding": "shortest distance across 2.51 Å (Ge–Cr, the film's atom first); contacts within 1.17 times their covalent radii and 0.7 Å of both atoms' shortest: Ge–Cr 29.0 per nm² at 2.51–2.65 Å, Ta–Cr 14.5 per nm² at 2.72–2.81 Å", "structure": {"cell_A": [[0.0, 4.892, 0.0], [-4.236, -2.446, 0.0], [0.0, 0.0, 38.4]], "symbols": "Al Cr C Cr Al Cr C Cr Al Cr C Cr Al Cr C Cr Al Cr C Cr Al Cr C Cr Ta Ge Ge Ta Ge Ge Ta Ge Ge Ta Ge Ge Ta Ge Ge Ta Ge Ge", "substrate_atoms": 24, "positions_from_the_learned_potential_A": [[-2.83, 1.64, 7.14], [-1.41, 0.82, 9.32], [-2.82, 0.0, 10.37], [-2.82, 1.63, 11.46], [-1.41, 0.81, 13.55], [-2.82, 1.62, 15.65], [-2.83, 0.0, 16.71], [-1.41, 0.79, 17.81], [-0.0, 1.64, 7.14], [-2.82, -1.63, 9.32], [-0.0, 0.0, 10.37], [-4.24, -0.81, 11.46], [-2.83, -1.63, 13.55], [-0.01, 1.63, 15.65], [-4.23, 2.45, 16.71], [-2.8, 3.27, 17.77], [-1.42, -0.81, 7.14], [-0.0, 3.26, 9.32], [-1.41, 2.45, 10.37], [-1.41, -0.81, 11.46], [-0.0, 3.26, 13.55], [-1.41, 4.08, 15.67], [-1.41, 2.43, 16.71], [-0.02, 3.27, 17.81], [-1.48, 1.59, 31.0], [-2.89, -0.88, 31.26], [-0.09, 4.06, 31.25], [-3.6, 2.81, 28.89], [-0.74, 2.84, 28.9], [-2.23, 0.33, 28.91], [-1.49, -0.86, 26.65], [-0.06, 1.62, 26.65], [-2.91, 1.56, 26.66], [-1.49, 1.59, 24.41], [-2.91, -0.84, 24.4], [-0.06, 4.02, 24.4], [-3.61, -2.08, 22.12], [-0.74, 2.79, 22.18], [-2.23, 0.4, 22.17], [-1.48, -0.85, 20.04], [-0.04, 1.57, 19.8], [-2.89, 1.64, 19.8]], "relaxed_positions_A": [[-2.83, 1.64, 7.14], [-1.41, 0.82, 9.32], [-2.82, 0.0, 10.37], [-2.82, 1.63, 11.46], [-1.4, 0.81, 13.54], [-2.81, 1.62, 15.63], [-2.81, -0.0, 16.69], [-1.38, 0.8, 17.77], [-0.0, 1.64, 7.14], [-2.82, -1.63, 9.32], [-0.0, 0.0, 10.37], [-4.24, -0.81, 11.46], [-2.81, -1.63, 13.54], [0.01, 1.63, 15.63], [-4.22, 2.44, 16.69], [-2.79, 3.26, 17.74], [-1.42, -0.81, 7.14], [-0.0, 3.26, 9.32], [-1.41, 2.45, 10.37], [-1.41, -0.81, 11.46], [0.01, 3.26, 13.54], [-1.39, 4.07, 15.64], [-1.4, 2.43, 16.69], [0.01, 3.27, 17.78], [-1.52, 1.6, 31.01], [-2.93, -0.86, 31.26], [-0.13, 4.07, 31.26], [-3.64, 2.82, 28.89], [-0.78, 2.85, 28.9], [-2.27, 0.34, 28.91], [-1.53, -0.85, 26.66], [-0.1, 1.63, 26.66], [-2.95, 1.57, 26.66], [-1.53, 1.61, 24.4], [-2.95, -0.82, 24.4], [-0.11, 4.04, 24.4], [-3.67, -2.06, 22.11], [-0.79, 2.82, 22.15], [-2.28, 0.39, 22.16], [-1.52, -0.82, 20.0], [-0.06, 1.58, 19.76], [-2.92, 1.65, 19.77]], "largest_force_eV_per_A": 0.047}, "run_times": ["structure search with the learned potential PET-MAD and D3 (42 atoms): 124 s on 16 vCPUs (AMD EPYC).", "r²SCAN+rVV10 relaxation of a slab in our DFT code, 3 runs (18 to 42 atoms): 76 to 139 s each on 16 vCPUs (Intel Xeon).", "r²SCAN+rVV10 single point of a slab in our DFT code, 3 runs (18 to 42 atoms): 25 to 81 s each on 16 vCPUs (Intel Xeon)."]}